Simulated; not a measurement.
{"formula": "Ag2BeCl4", "space_group": "I-42m", "property": "Bader charges", "method": {"name": "r²SCAN+rVV10, with Bader's analysis of the density", "program": "our DFT code", "known_error": "In our tests on over 100 crystals, our DFT code's and VASP's mean charges of an element differed by 0.01 e in the median, and by about 0.3 e at most, in perchlorates, where our DFT code's match a calculation with all the electrons."}, "notes": ["A Bader charge is not an oxidation state: in a salt it's usually smaller, and in an alloy it also counts how the atoms share the space.", "Our own script averages the atoms' charges, and gives any maximum of the density on a bond between two like atoms of a non-metal or metalloid to those atoms.", "The remaining notes are on the crystal's structure and ground state.", "r²SCAN+rVV10 puts Cu's and Ag's filled d levels too high, so such a compound's gap is typically 1 to 2 eV too narrow, and can close."], "caution": "The crystal's structure or ground state is in some doubt; see the notes after the results.", "values": {"mean_charges_e": {"Ag": 0.63, "Be": 1.72, "Cl": -0.74}, "mean_basin_volumes_Å3": {"Ag": 19.4, "Be": 1.8, "Cl": 26.0}}, "structure": {"cell": {"a": 6.652, "c": 6.597}, "sites": [["Ag", "4c", 0, 0.5, 0], ["Be", "2a", 0, 0, 0], ["Cl", "8i", 0.1784, 0.1784, 0.1735]], "relaxed_in": "r²SCAN+rVV10", "starting_structure": "a calculated one from the Alexandria database"}, "ground_state": {"method": "r²SCAN+rVV10", "program": "our DFT code", "energy_above_hull_meV_per_atom": 37, "magnetic_order": "none"}, "notes_on_the_results": {"notes": ["The remaining notes are on the crystal's structure and ground state.", "The crystal's relaxation moved far from the starting structure.", "The crystal's strongest bonds, judged by their lengths, formed layers before its relaxation, and now form a three-dimensional network."]}, "run_times": {"this_property": ["Our DFT code, r²SCAN+rVV10 single point with Bader charges (7 atoms, 256 k-points): 22 s on 4 vCPUs (Intel Xeon)."]}}